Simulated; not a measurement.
{"formula": "SrLaAu2Ge2", "space_group": "Imm2", "property": "orbital make-up of the electronic states", "method": {"name": "r²SCAN, with Löwdin's projections of the states", "program": "our DFT code", "known_error": "In our tests on 61 crystals, our DFT code and VASP agreed within 0.05 eV on a centre and 1 point on a share nine times in ten, but another choice of orbitals often changes a share by 10 to 60% of itself, and typically moves a centre by 0.1 eV, or by 0.3 for an early metal's d and 0.7 for a metal's p."}, "notes": ["Our DFT code projects the states on free atoms' orbitals, made orthogonal by Löwdin's method, and our own script averages over energy, so counts and shares are approximate.", "A shell's centre is the mean energy of the middle 80% of its filled states, over all its element's atoms, and its marks are the means around their 10% and 90% points. Its count includes its share of the bonds, so a formally empty shell has one too.", "Energies are from the Fermi level, and states are counted down to −12 eV, or −17 for La 5d, Ge 4s and Ge 4p. A shell may have gaps between its marks, so its centre is a mean and needn't be a level. Weight in a distant band can pull a mark far out, and the centre too.", "Densities of states are of both spins, and are converged to about 5%, except beside narrow peaks and in dips. Those at the Fermi level are averaged over about 0.1 eV, so beside a steep edge they take in its tail.", "The rest of the states lies in shells that aren't named, such as most elements' outer s, or in no orbital, as between the atoms. Most metals' empty p shells aren't projected on, so their neighbours' counts and shares take in part of that weight.", "The empty d shell of Sr is projected on for the shares, and not for the counts.", "The d shells of Sr and La are wide enough to take in part of the neighbours' states, so their weight in the filled states and at the Fermi level can be too high.", "The f shell of La is empty in the free atom, so its count is mixed in from other states, and its weight in the filled states and at the Fermi level depends much on the projection.", "These states are calculated without spin–orbit coupling, which would split Au 5d."], "caution": "The crystal's structure or ground state is in some doubt; see the notes after the results.", "values": {"filled_shells": {"La 5d": {"electrons_per_atom": 2.0, "centre_eV": -2.48, "lower_mark_eV": -7.4, "upper_mark_eV": -0.2}, "La 4f": {"electrons_per_atom": 0.2, "centre_eV": -1.63, "lower_mark_eV": -5.3, "upper_mark_eV": -0.2}, "Au 5d": {"electrons_per_atom": 9.6, "centre_eV": -4.98, "lower_mark_eV": -5.8, "upper_mark_eV": -3.9}, "Ge 4s": {"electrons_per_atom": 1.6, "centre_eV": -8.36, "lower_mark_eV": -9.6, "upper_mark_eV": -2.9}, "Ge 4p": {"electrons_per_atom": 3.4, "centre_eV": -2.26, "lower_mark_eV": -5.6, "upper_mark_eV": -0.3}}, "states_at_the_fermi_level_per_eV_per_atom": 0.51, "mean_states_per_eV_per_atom_in_ranges_from_the_fermi_level": {"−1.5 to 0 eV": 0.59, "−0.3 to 0 eV": 0.65, "0 to 0.3 eV": 0.43, "0 to 1.5 eV": 0.43}, "shares_at_the_fermi_level_percent": {"Ge 4p": 44, "La 5d": 24, "Sr 4d": 12, "Au 5d": 8, "La 4f": 3, "Ge 4s": 1, "the rest": 9}, "states_at_the_fermi_level_per_eV_per_atom_of_its_element": {"Sr 4d": 0.37, "La 5d": 0.72, "La 4f": 0.088, "Au 5d": 0.12, "Ge 4s": 0.014, "Ge 4p": 0.68}}, "structure": {"cell": {"a": 4.438, "b": 8.638, "c": 7.699}, "sites": [["Sr", "2a", 0, 0, 0], ["La", "2b", 0, 0.5, -0.0086], ["Au", "4d", 0, 0.2516, 0.3282], ["Ge", "4d", 0, 0.2386, 0.6618]], "relaxed_in": "r²SCAN", "starting_structure": "a calculated one, made by putting other elements into a structure from the Materials Project or the Crystallography Open Database and relaxing it with the learned potential PET-OMat"}, "ground_state": {"method": "r²SCAN", "program": "our DFT code", "energy_above_hull_meV_per_atom": 19, "magnetic_order": "none"}, "notes_on_the_results": {"notes": ["Within 1.5 eV of the Fermi level the density of states, per eV and atom and averaged over about 0.1 eV, is highest (0.70) at the lower end of that range. Within 1.5 eV of the Fermi level it is lowest (0.33) at +0.95 eV.", "The remaining notes are on the crystal's structure and ground state.", "The crystal's relaxation moved far from the starting structure."]}, "run_times": {"this_property": ["Our DFT code, r²SCAN single point with density of states, 2 runs (6 atoms, 9×9×9 k-mesh, 17×17×17 k-mesh for the density of states): 54 to 61 s each on 16 vCPUs (AMD EPYC).", "Of these, the runs added for the analysis of the shells (methods run: r²SCAN) used 14 vCPU-minutes.", "Of these, the runs added for the analysis of the Fermi level (methods run: r²SCAN) used 16 vCPU-minutes.", "A calculation may also rest on runs that weren't added for it."]}}